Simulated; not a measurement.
{"formula": "MnNi4Sn", "space_group": "C2/m", "property": "Bader charges", "method": {"name": "r²SCAN, with Bader's analysis of the density", "program": "our DFT code", "known_error": "In our tests on over 100 crystals, our DFT code's and VASP's mean charges of an element differed by 0.01 e in the median, and by about 0.3 e at most, in perchlorates, where our DFT code's match a calculation with all the electrons."}, "notes": ["A Bader charge is not an oxidation state: in a salt it's usually smaller, and in an alloy it also counts how the atoms share the space.", "Our own script averages the atoms' charges, and gives any maximum of the density on a bond between two like atoms of a non-metal or metalloid to those atoms.", "Electrons between the atoms, as in an electride, count as an atom's unless the density has a maximum there.", "The values leave out spin–orbit coupling.", "The remaining notes are on the crystal's structure and ground state.", "r²SCAN can give a metal moments that are too large, or that the real one lacks, and can choose the wrong order."], "structure": {"cell": {"a": 8.216, "b": 3.516, "c": 5.459, "beta": 108.52}, "sites": [["Mn", "2a", 0, 0, 0], ["Ni", "4i", 0.3293, 0, 0.151], ["Ni", "4i", 0.3334, 0, 0.6831], ["Sn", "2c", 0, 0, 0.5]], "relaxed_in": "r²SCAN", "starting_structure": "a calculated one from the Alexandria database"}, "values": {"mean_charges_e": {"Mn": 0.65, "Ni": -0.25, "Sn": 0.36}, "mean_basin_volumes_Å3": {"Mn": 10.6, "Ni": 12.1, "Sn": 15.8}}, "ground_state": {"method": "r²SCAN", "program": "our DFT code", "energy_above_hull_meV_per_atom": 96, "magnetic_order": "antiferromagnetic"}, "run_times": {"this_property": ["Our DFT code, r²SCAN single point with Bader charges (12 atoms, 560 k-points, spin-polarised): 1.8 min on 16 vCPUs (AMD EPYC)."]}}